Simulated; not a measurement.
{"formula": "YRh4CuGa2", "space_group": "P4/mmm", "property": "electric field gradients and quadrupole couplings", "method": {"name": "r²SCAN", "program": "dft", "known_error": "In our tests on 74 crystals, 83 quadrupole couplings of various elements lay typically 10% from the measured ones, and within 25% four times in five, though small ones can be far off."}, "notes": ["The gradients are for atoms at rest. Vzz is the tensor's principal value of largest size. A coupling is the size of eQVzz/h, for the isotope's tabulated quadrupole moment Q (Stone, IAEA, INDC(NDS)-0833, 2021). A site's number counts its element's sites in the structure's order."], "caution": "Some of these results are doubtful; see the notes after them.", "values": {"sites": {"Y": {"Vzz_1e21_V_per_m2": 1.23, "asymmetry": 0.0}, "Rh": {"Vzz_1e21_V_per_m2": -2.57, "asymmetry": 0.52}, "Cu": {"Vzz_1e21_V_per_m2": 1.06, "asymmetry": 0.0, "Vzz_axis": "along c", "isotope": "63Cu", "quadrupole_coupling_size_MHz": 5.66, "highest_NQR_line_MHz": 2.83}, "Ga1": {"Vzz_1e21_V_per_m2": -1.44, "asymmetry": 0.0, "isotope": "69Ga", "quadrupole_coupling_size_MHz": 5.95, "highest_NQR_line_MHz": 2.98}, "Ga2": {"Vzz_1e21_V_per_m2": 2.27, "asymmetry": 0.0, "isotope": "69Ga", "quadrupole_coupling_size_MHz": 9.39, "highest_NQR_line_MHz": 4.69}}}, "structure": {"cell": {"a": 4.342, "c": 6.239}, "sites": [["Y", "1a", 0, 0, 0], ["Rh", "4i", 0, 0.5, 0.2728], ["Cu", "1d", 0.5, 0.5, 0.5], ["Ga", "1b", 0, 0, 0.5], ["Ga", "1c", 0.5, 0.5, 0]], "relaxed_in": "r²SCAN", "starting_structure": "a calculated one from the Open Quantum Materials Database"}, "ground_state": {"method": "r²SCAN", "program": "dft", "energy_above_hull_meV_per_atom": 51, "magnetic_order": "none"}, "notes_on_the_results": {"notes": ["By Löwdin's projections, Cu's d orbitals hold 9.69 electrons, and dxy + dx²−y² − (dxz + dyz)/2 − dz² is +0.01, with z along the axis of Vzz. These counts move charge from anions to cations, so they compare only between sites with like neighbours, and to about 0.03 electron. A positive imbalance makes Vzz more positive, but uneven p orbitals, which aren't counted, often outweigh it.", "At Y, Rh, Ga1 and Ga2, a coarser mesh of k-points may change the gradient by up to a quarter, or by 0.04 × 10²¹ V/m² where it is small."]}, "run_times": {"this_property": ["r²SCAN single point with electric field gradients (8 atoms, 3,388 k-points): 18 s on 16 vCPUs (AMD EPYC).", "r²SCAN single point with electric field gradients (8 atoms, 1,620 k-points): 34 s on 4 vCPUs (AMD EPYC).", "r²SCAN single point (8 atoms, 720 k-points): 17 s on 4 vCPUs (AMD EPYC).", "Together these used 8.2 vCPU-minutes."]}}